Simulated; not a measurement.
{"formula": "Sr3Rh3Sn", "space_group": "Cmcm", "property": "Mössbauer parameters", "of": {"nucleus": "119Sn"}, "method": {"name": "r²SCAN", "program": "dft", "known_error": "In our tests its isomer shifts missed 27 measured ones by 0.12 mm/s on average, and its splittings were typically a quarter off, and too large for tin(II)."}, "notes": ["The parameters are for atoms at rest. Velocities are for the γ ray of 23.87 keV. The splitting has the sign of eQVzz, for the excited level's tabulated quadrupole moment Q of −132 mb (Stone, IAEA, INDC(NDS)-0833, 2021).", "The isomer shift is against CaSnO₃ or SnO₂, from the density at the nucleus by a straight line that is fitted to the measured shifts of 27 sites. How well it ranks similar crystals hasn't been tested.", "Spin–orbit coupling is left out, which can move the gradients at and beside Sn. In our tests it moved some heavy elements' by next to nothing, and Bi's in Bi₂Se₃ by over half."], "structure": {"cell": {"a": 4.41, "b": 11.255, "c": 14.097}, "sites": [["Sr", "4c", 0, -0.0003, 0.25], ["Sr", "8f", 0, 0.2826, 0.1091], ["Rh", "4c", 0, 0.6881, 0.25], ["Rh", "8f", 0, 0.4314, 0.5902], ["Sn", "4a", 0, 0, 0]], "relaxed_in": "r²SCAN", "starting_structure": "a calculated one from the Alexandria database"}, "values": {"sites": {"Sn": {"isomer_shift_mm_per_s": 1.76, "quadrupole_splitting_mm_per_s": -1.51, "Vzz_1e21_V_per_m2": 17.8, "asymmetry": 0.41, "Vzz_axis": "at 89° to its shortest bond (to Rh)"}}}, "ground_state": {"method": "r²SCAN", "program": "dft", "energy_above_hull_meV_per_atom": 16, "magnetic_order": "none"}, "notes_on_the_results": {"notes": ["By Löwdin's projections, Sn's valence shell holds 1.29 s and 2.75 p electrons, of which the p orbital along the axis of Vzz holds 0.89 electrons, and the two across it 0.93 each on average. These counts move charge from anions to cations, so they compare only between sites with like neighbours, and to about 0.03 electron. In our tests an imbalance of under 0.2 electron followed the gradient poorly. In a few test crystals an s electron was worth about +3.6 mm/s of shift, and a p electron −0.4."]}, "run_times": {"this_property": ["r²SCAN single point with electric field gradients, 2 runs (14 atoms): 15 s (288 k-points) and 25 s (640 k-points) on 16 vCPUs (AMD EPYC).", "r²SCAN single point (14 atoms, 288 k-points): 23 s on 16 vCPUs (AMD EPYC).", "Together these used 17 vCPU-minutes."]}}